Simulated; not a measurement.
{"formula": "AgNi(SO4)F", "space_group": "P-1", "property": "Bader charges", "method": {"name": "r²SCAN+U (U = 2.4 eV on Ni), with Bader's analysis of the density", "program": "our DFT code", "known_error": "In our tests on over 100 crystals, our DFT code's and VASP's mean charges of an element differed by 0.01 e in the median, and by about 0.3 e at most, in perchlorates, where our DFT code's match a calculation with all the electrons."}, "notes": ["A Bader charge is not an oxidation state: in a salt it's usually smaller, and in an alloy it also counts how the atoms share the space.", "Our own script averages the atoms' charges, and gives any maximum of the density on a bond between two like atoms of a non-metal or metalloid to those atoms.", "The remaining notes are on the crystal's structure and ground state.", "In our tests on oxides of divalent Mn or Ni, the gap in r²SCAN with a U was mostly too narrow, by up to 1.8 eV.", "r²SCAN+U can choose the wrong magnetic order, or give one to a crystal that really has none."], "structure": {"cell": {"a": 5.439, "b": 5.538, "c": 7.182, "alpha": 107.72, "beta": 102.85, "gamma": 104.92}, "sites": [["Ag", "2i", 0.3445, 0.6619, 0.2089], ["Ni", "1a", 0, 0, 0], ["Ni", "1b", 0, 0, 0.5], ["S", "2i", 0.3113, 0.6831, 0.7311], ["O", "2i", 0.1115, 0.6871, 0.8428], ["O", "2i", 0.2445, 0.4072, 0.5788], ["O", "2i", 0.3192, 0.8771, 0.6254], ["O", "2i", 0.4185, 0.2395, 0.1154], ["F", "2i", -0.041, 0.1156, 0.7701]], "relaxed_in": "r²SCAN+U (U = 2.4 eV on Ni)", "starting_structure": "a calculated one from the Open Quantum Materials Database"}, "values": {"mean_charges_e": {"Ag": 0.78, "Ni": 1.49, "S": 4.06, "O": -1.39, "F": -0.75}, "mean_basin_volumes_Å3": {"Ag": 18.2, "Ni": 8.8, "S": 3.5, "O": 13.0, "F": 11.8}}, "ground_state": {"method": "r²SCAN+U", "program": "our DFT code", "energy_above_hull_meV_per_atom": 19, "magnetic_order": "antiferromagnetic"}, "run_times": {"this_property": ["Our DFT code, r²SCAN+U single point with Bader charges (32 atoms, 120 k-points, spin-polarised): 67 s on 16 vCPUs (AMD EPYC)."]}}